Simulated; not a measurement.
{"formula": "CaFeZr2N4", "space_group": "Cmcm", "property": "Bader charges", "method": {"name": "r²SCAN, with Bader's analysis of the density", "program": "our DFT code", "known_error": "In our tests on over 100 crystals, our DFT code's and VASP's mean charges of an element differed by 0.01 e in the median, and by about 0.3 e at most, in perchlorates, where our DFT code's match a calculation with all the electrons."}, "notes": ["Sites are numbered by element in the order of the structure's list, and are given only where an element's atoms differ by 0.05 e or more.", "A Bader charge is not an oxidation state: in a salt it's usually smaller, and in an alloy it also counts how the atoms share the space.", "Our own script averages the atoms' charges, and gives any maximum of the density on a bond between two like atoms of a non-metal or metalloid to those atoms.", "Electrons between the atoms, as in an electride, count as an atom's unless the density has a maximum there.", "The remaining notes are on the crystal's structure and ground state.", "r²SCAN can give a metal moments that are too large, or that the real one lacks, and can choose the wrong order."], "caution": "The crystal's structure or ground state is in some doubt; see the notes after the results.", "values": {"mean_charges_e": {"Ca": 1.5, "Fe": 1.08, "Zr": 2.21, "N": -1.75}, "charges_of_unlike_sites_e": {"N1": -1.84, "N2": -1.68, "N3": -1.75}, "mean_basin_volumes_Å3": {"Ca": 12.2, "Fe": 9.3, "Zr": 11.1, "N": 14.2}}, "structure": {"cell": {"a": 3.249, "b": 11.044, "c": 11.209}, "sites": [["Ca", "4c", 0, 0.1017, 0.25], ["Fe", "4c", 0, 0.8349, 0.25], ["Zr", "8f", 0, 0.3683, 0.0477], ["N", "4a", 0, 0, 0], ["N", "4c", 0, 0.4319, 0.25], ["N", "8f", 0, 0.2645, 0.612]], "relaxed_in": "r²SCAN", "starting_structure": "a calculated one from the Alexandria database"}, "ground_state": {"method": "r²SCAN", "program": "our DFT code", "energy_above_hull_meV_per_atom": 48, "magnetic_order": "antiferromagnetic"}, "notes_on_the_results": {"notes": ["The remaining notes are on the crystal's structure and ground state.", "In its magnetic order, a distortion shifts atoms by up to 0.03 Å, which is averaged out in the structure that is given.", "Without a U, r²SCAN may turn an insulating nitride with moments into a metal: in our tests HSE06 opened a gap of over 0.3 eV in 12 of 40 such metals."]}, "run_times": {"this_property": ["Our DFT code, r²SCAN single point with Bader charges (32 atoms, 320 k-points, spin-polarised): 2.0 min on 16 vCPUs (AMD EPYC)."]}}